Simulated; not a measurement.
{"formula": "BaRh3GeB", "space_group": "Cmcm", "property": "relaxed structure and formation energy", "method": {"name": "r²SCAN", "program": "dft", "known_error": "On alloys and other crystals with few anions or none in our tests, it missed measured formation enthalpies by 0.05 eV per atom and volumes by 1.5% on average. Its competing phases and elements may have used any of our builds. Put on one zero, their energies agreed within 0.13 meV per atom in nine of ten, but about one magnetic run in fifty ended in another state."}, "notes": ["A learned potential took the relaxation's first steps, and DFT finished it. No distortion of lower symmetry was looked for, except any that an order of spins or orbitals brings, so the crystal may be unstable against one.", "The hull is built from a list of measured and predicted phases of these elements, in the same method. Most of those were relaxed by a learned potential and then loosely by DFT, which in a few left the potential's cell as it was.", "In our tests the cohesive energies of 22 transition metals missed by 0.4 eV per atom on average, and a compound carries its elements' errors in proportion.", "The states at the Fermi level are averaged over about 0.1 eV.", "A label such as Rh1 counts that element's sites, in the structure's order.", "Our list of phases has no other structure of this formula, so none was compared."], "values": {"formation_energy_eV_per_atom": -0.527, "energy_above_hull_meV_per_atom": 84, "cohesive_energy_eV_per_atom": 5.26, "band_gap_eV": 0.0, "states_at_fermi_level_per_eV_per_atom": 0.33, "unenhanced_sommerfeld_coefficient_mJ_per_K2_per_mol_of_atoms": 0.78, "density_g_per_cm3": 8.19, "volume_Å3_per_atom": 17.89, "magnetic_order": "none", "dimensions_of_bonding": 3, "is_polar": false, "nearest_neighbours_Å": {"Rh–B": 2.02, "Rh–Ge": 2.47, "Ba–Rh": 3.0}, "neighbours": {"Ba": "4 Rh (2 at 3.00 and 2 at 3.03 Å), 4 Ge (2 at 3.43 and 2 at 3.46 Å) and 1 B at 3.54 Å [4 more B at 3.97 to 3.99 Å]", "Rh1": "1 B at 2.02 Å, 1 Ge at 2.47 Å (B–Rh–Ge 180°) and 4 Ba (2 at 3.00 and 2 at 3.03 Å)", "Rh2": "2 B at 2.08 Å (94° apart), 2 Ge at 2.49 Å and 4 Rh (1 at 2.84, 2 at 2.92 and 1 at 3.06 Å)", "Ge": "5 Rh (1 at 2.47 and 4 at 2.49 Å), 2 B at 3.43 Å and 4 Ba (2 at 3.43 and 2 at 3.46 Å)", "B": "5 Rh (1 at 2.02 and 4 at 2.08 Å) and 1 Ba at 3.54 Å"}, "shortest_distances_of_other_pairs_Å": {"Ge–Ge": 3.93}, "lowest_mixture_of_other_formulas": [{"formula": "Ba2Rh9B6", "space_group": "R-3m", "share_of_atoms": 0.447, "formation_energy_eV_per_atom": -0.512, "structure_is_from": "our own calculations"}, {"formula": "BaRh3Ge2", "space_group": "Imma", "share_of_atoms": 0.395, "formation_energy_eV_per_atom": -0.715, "structure_is_from": "our own calculations"}, {"formula": "BaRhGe", "space_group": "P4/nmm", "share_of_atoms": 0.105, "formation_energy_eV_per_atom": -0.769, "structure_is_from": "OQMD"}, {"formula": "Ba3Rh7B2", "space_group": "R-3m", "share_of_atoms": 0.053, "formation_energy_eV_per_atom": -0.35, "structure_is_from": "OQMD"}], "energy_above_that_mixture_meV_per_atom": 84}, "structure": {"cell": {"a": 5.901, "b": 12.459, "c": 5.839}, "sites": [["Ba", "4c", 0, 0.25, 0.25], ["Rh", "4c", 0, 0.6963, 0.25], ["Rh", "8e", 0.2595, 0, 0], ["Ge", "4c", 0, 0.8945, 0.25], ["B", "4c", 0, 0.5344, 0.25]], "relaxed_in": "r²SCAN", "before_relaxation": {"source": "a calculated one from the Alexandria database", "space_group": "Cmcm", "cell": {"a": 5.968, "b": 12.505, "c": 5.906}, "sites": [["Ba", "4c", 0, 0.25, 0.25], ["Rh", "4c", 0, 0.6929, 0.25], ["Rh", "8e", 0.2586, 0, 0], ["Ge", "4c", 0, 0.8922, 0.25], ["B", "4c", 0, 0.5308, 0.25]]}}, "notes_on_the_results": {"notes": ["The formation energy is relative to bcc Ba, fcc Rh, diamond Ge and α-rhombohedral B.", "No lower state came from starting with parallel spins."]}, "run_times": {"relaxation_and_ground_state": ["The learned potential PET-MAD, first guess at the structure, which DFT may not use (12 atoms): 11 s on 4 vCPUs (Intel Xeon).", "r²SCAN single point, 4 runs (12 atoms): from 15 s (144 k-points, light settings) to 34 s (144 k-points, spin-polarised, light settings) on 4 vCPUs (Intel Xeon), summing to 96 s.", "r²SCAN single point (12 atoms, 432 k-points): 10 s on 16 vCPUs (AMD EPYC).", "r²SCAN relaxation (12 atoms, 200 k-points, 6 steps): 8 s on 16 vCPUs (AMD EPYC).", "r²SCAN single point with band energies (12 atoms, 200 k-points, bands at 189 k-points): 10 s on 16 vCPUs (AMD EPYC).", "Together these used 15 vCPU-minutes."]}}